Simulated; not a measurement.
{"material": "amorphous SiO₂/largely crystalline HfO₂ with an oxide layer of 75% Gd and 25% Li", "family": "dipole layers between amorphous silica and largely crystalline hafnia", "design": {"dopant": "Gd", "codopant": "Li", "share": 25}, "added_cations_1e14_per_cm2": {"Gd": 5.44, "Li": 1.81}, "method": "Learned potentials made this structure. NEP89 quenched the two films, and PET-MAD relaxed them, and then, with every mass set to 25 u, melted the middle of the stack at 5000 K, held it at 3200 K for 4.5 ps, cooled it to 1400 K in 9 ps and then to 100 K, and relaxed it. r²SCAN in VASP at 420 eV (PAW, Γ point, dipole correction) then relaxed it for up to 12 steps, towards 0.12 eV/Å. Atoms tagged 0 stayed where the potentials put them, and those tagged 2 moved as one body. A threshold shift is the vacuum step of a blank, which is the same stack with a layer of HfO₂, less this stack's. The learned potential is poor for open 4f shells, so it melted Y in place of Gd, and only the DFT relaxation tells the two apart. There Gd is trivalent, with its 4f electrons held in the core, so their levels are left out of the gap. Our DFT code has no PAW file of Eu, Gd or Yb with 4f in the core, so VASP calculated these cells. The undoped ones are our DFT code's.", "check_against_measurements": "This method missed its check: for six elements, differences between mean shifts were 0.32 V off, where 0.25 was allowed and predicting no change gives 0.44. That supports a large change's direction, and not its size. The other quantities are unchecked. Measured with Gd alone, in other stacks: about −0.35 V from a cap of unknown dose, though +0.11 V without the gate's silicon overlayer (Caraveo-Frescas et al., Applied Physics Letters, 2012). No measured shift was compared for Li.", "limits": "There is no silicon channel, gate metal or fixed charge, and the layer was put at the interface by hand. The potentials have no explicit long-range electrostatics. PET-MAD's energies favour large dipoles more than r²SCAN's do, so it probably exaggerates differences between layers. The slab's free faces can set its gap. The melt's height is fixed by an assumed volume for each oxide, which the added thickness mostly repeats.", "note": "This is one small glass. Its step scatters from glass to glass by 0.6 to 1.2 V, depending on the layer, so only the mean of many is a prediction. A state's shares are of its weight inside VASP's PAW spheres, and another division would give other shares.", "zero_of_the_shifts": "The blank only adds HfO₂ to HfO₂, which should shift nothing, yet its vacuum step lies 0.26 ± 0.05 V from that of the stack with no layer, for an unknown cause. So the zero of these shifts is unsure by about that much, and those from the blank were mostly more negative than the measured ones.", "threshold_shift_of_all_cells_V": {"mean": -0.629, "standard_error": 0.085, "cells": 126, "mean_from_the_stack_with_no_layer": -0.366}, "r2SCAN": {"vacuum_step_hafnia_less_silica_eV": -0.539, "slab_gap_eV": 4.042, "highest_filled_state_shares": {"O": 0.87, "Si": 0.0, "Hf": 0.12, "Gd": 0.0, "Li": 0.0}, "lowest_empty_state_shares": {"O": 0.14, "Si": 0.0, "Hf": 0.86, "Gd": 0.0, "Li": 0.0}, "threshold_shift_V": -1.29, "largest_force_left_eV_per_angstrom": 0.4, "dopants": {"Gd": {"effective_coordination_number": 5.07, "oxygen_bond_angstrom": 2.281, "share_of_its_oxygens_on_Si": 0.44, "share_of_its_oxygens_on_Hf": 0.6}, "Li": {"effective_coordination_number": 3.23, "oxygen_bond_angstrom": 1.989, "share_of_its_oxygens_on_Si": 0.38, "share_of_its_oxygens_on_Hf": 0.62}}, "Si_O_Si_bridges": 43, "oxygens_on_one_Si": 10, "O_O_bonds": 0}, "structure_from_the_learned_potentials": {"cell_angstrom": [10.5, 10.5, 29.0], "elements": "O O Si O O Si O O O O Si Si O Si O O Si Si Si O Si O O O Si Si O O O O Si Si O O O O Si O O O O O Si O Si Si O Si O O O O Si O O O O O O O O Si O Si Si Si O O Si O O O O O Hf O O O O O O Hf Hf Hf Hf O Hf Hf O O O O O O O Hf O Hf O O O O O O Hf O Hf Hf O O Hf O Hf O O O O O Hf Hf Hf O O Hf O O O Hf O O O Hf Hf O O Hf O O O O Hf Hf O O O Gd Gd Gd O O Gd O O Gd O Gd O Li Li O O O", "tags": "100111001101111001110010100101000110100000010100001100010110011111110101211221212111122111112222212112211222112221221111111122221112212212112222111111111111111111", "positions_angstrom": [[10.208, 3.241, 12.236], [4.109, 6.675, 7.574], [1.584, 4.051, 8.098], [8.14, 6.833, 12.614], [6.212, 4.73, 11.398], [2.417, 4.66, 11.064], [2.352, 7.379, 5.821], [8.678, 5.124, 7.715], [3.942, 1.639, 10.55], [8.83, 3.48, 9.835], [1.629, 8.667, 6.542], [6.416, 3.618, 12.519], [0.131, 7.582, 13.063], [1.408, 8.995, 9.694], [6.026, 9.184, 12.627], [1.655, 8.47, 8.168], [7.398, 9.168, 8.631], [1.542, 7.251, 12.322], [10.003, 10.296, 11.352], [2.727, 3.399, 12.037], [3.836, 0.393, 6.399], [2.869, 3.189, 7.63], [2.689, 7.499, 13.449], [0.127, 3.354, 7.933], [2.704, 6.747, 14.964], [7.943, 5.652, 6.351], [7.91, 9.407, 5.531], [10.376, 9.405, 10.025], [6.96, 10.434, 7.711], [1.84, 7.95, 10.883], [5.672, 6.67, 7.994], [6.789, 10.482, 6.09], [5.194, 10.15, 5.849], [2.276, 10.341, 9.784], [7.263, 3.792, 17.36], [5.534, 3.272, 6.756], [9.05, 8.032, 13.133], [0.074, 8.82, 6.054], [6.182, 8.06, 8.69], [6.534, 6.389, 6.663], [7.602, 4.289, 5.478], [2.514, 9.981, 6.148], [3.943, 3.288, 6.4], [4.748, 9.688, 10.246], [9.007, 8.393, 6.256], [5.924, 8.879, 11.044], [3.984, 0.674, 8.005], [2.973, 6.073, 6.568], [8.116, 2.613, 7.381], [3.692, 1.853, 5.646], [7.687, 2.692, 12.146], [1.683, 4.269, 9.705], [9.042, 3.619, 8.229], [3.614, 4.779, 5.746], [7.008, 1.477, 5.445], [5.618, 7.225, 11.063], [8.846, 6.849, 5.704], [1.478, 5.635, 11.987], [6.578, 4.388, 13.908], [8.65, 8.45, 7.855], [5.913, 5.393, 8.962], [3.792, 0.33, 9.601], [9.24, 1.126, 10.85], [9.082, 2.696, 11.253], [3.738, 2.116, 12.093], [5.369, 5.71, 10.489], [6.962, 6.447, 18.404], [3.795, 5.415, 10.666], [7.038, 2.917, 6.215], [7.321, 9.407, 10.246], [1.665, 5.462, 7.32], [5.203, 2.557, 12.636], [0.602, 6.077, 23.548], [9.523, 6.326, 19.922], [0.294, 6.491, 18.448], [8.242, 7.818, 21.54], [5.522, 0.823, 21.735], [6.778, 6.364, 15.859], [8.286, 2.566, 23.494], [1.392, 8.314, 18.637], [0.597, 2.577, 23.553], [5.649, 9.83, 18.221], [3.161, 7.757, 19.437], [8.285, 9.974, 15.938], [8.334, 5.555, 16.89], [0.595, 9.58, 23.555], [6.994, 4.317, 23.121], [8.055, 7.974, 19.366], [4.322, 6.131, 19.952], [9.013, 4.651, 15.254], [3.852, 9.691, 19.778], [7.816, 9.472, 17.879], [8.242, 4.315, 21.536], [8.286, 9.563, 23.5], [5.521, 4.322, 21.731], [1.744, 7.828, 23.126], [0.272, 0.825, 21.737], [2.908, 1.068, 19.307], [2.992, 7.834, 21.539], [6.584, 1.19, 18.829], [9.505, 2.383, 19.725], [8.242, 0.814, 21.541], [5.521, 7.826, 21.733], [9.325, 7.313, 17.4], [3.267, 4.372, 19.444], [0.27, 7.827, 21.739], [4.406, 2.573, 22.02], [6.993, 7.818, 23.124], [4.375, 2.62, 19.812], [6.483, 9.052, 19.837], [1.742, 0.827, 23.129], [8.291, 6.062, 23.494], [9.657, 2.572, 22.023], [4.478, 8.011, 17.896], [5.845, 2.571, 23.548], [3.038, 9.579, 23.499], [4.53, 4.485, 17.794], [1.962, 2.928, 18.941], [5.284, 6.31, 17.182], [1.397, 9.416, 16.804], [8.494, 0.719, 19.24], [0.754, 0.105, 12.269], [2.16, 5.892, 18.781], [5.585, 2.672, 17.862], [2.993, 4.326, 21.535], [3.043, 6.078, 23.489], [3.04, 2.581, 23.497], [9.659, 6.072, 22.022], [4.303, 6.658, 15.343], [8.961, 9.447, 12.304], [8.35, 8.404, 14.578], [9.655, 9.574, 22.026], [6.991, 0.818, 23.126], [4.249, 0.92, 17.796], [5.849, 6.071, 23.545], [4.41, 6.074, 22.017], [9.402, 9.522, 19.911], [0.271, 4.322, 21.737], [2.687, 10.331, 15.609], [1.389, 0.52, 18.139], [1.747, 4.325, 23.124], [4.405, 9.575, 22.024], [5.844, 9.571, 23.552], [2.992, 0.832, 21.542], [5.551, 2.268, 15.93], [1.226, 0.79, 14.193], [0.218, 2.521, 17.558], [6.382, 6.884, 13.795], [1.989, 5.331, 14.843], [10.046, 4.701, 17.839], [7.602, 2.88, 15.265], [0.581, 2.553, 15.302], [8.925, 1.219, 17.237], [4.72, 0.474, 15.018], [3.275, 1.121, 13.268], [0.317, 4.331, 14.026], [6.031, 9.715, 16.183], [8.874, 4.23, 19.677], [7.45, 10.497, 12.89], [7.647, 0.805, 14.615], [1.891, 7.607, 16.083], [10.393, 9.968, 15.67]]}, "structure_after_r2SCAN": {"cell_angstrom": [10.5, 10.5, 29.0], "elements": "O O Si O O Si O O O O Si Si O Si O O Si Si Si O Si O O O Si Si O O O O Si Si O O O O Si O O O O O Si O Si Si O Si O O O O Si O O O O O O O O Si O Si Si Si O O Si O O O O O Hf O O O O O O Hf Hf Hf Hf O Hf Hf O O O O O O O Hf O Hf O O O O O O Hf O Hf Hf O O Hf O Hf O O O O O Hf Hf Hf O O Hf O O O Hf O O O Hf Hf O O Hf O O O O Hf Hf O O O Gd Gd Gd O O Gd O O Gd O Gd O Li Li O O O", "tags": "100111001101111001110010100101000110100000010100001100010110011111110101211221212111122111112222212112211222112221221111111122221112212212112222111111111111111111", "positions_angstrom": [[10.637, 3.173, 11.957], [4.109, 6.675, 7.574], [1.584, 4.051, 8.098], [8.244, 6.768, 12.393], [6.164, 4.808, 11.45], [2.584, 4.75, 10.957], [2.352, 7.379, 5.821], [8.678, 5.124, 7.715], [4.097, 1.741, 10.409], [8.85, 3.45, 9.829], [1.629, 8.667, 6.542], [6.59, 3.755, 12.585], [0.282, 7.469, 13.021], [1.439, 9.095, 9.65], [6.065, 9.434, 12.619], [1.655, 8.47, 8.168], [7.398, 9.168, 8.631], [1.703, 7.302, 12.254], [10.041, 10.304, 11.267], [3.125, 3.593, 11.959], [3.836, 0.393, 6.399], [2.869, 3.189, 7.63], [2.878, 7.482, 13.362], [0.127, 3.354, 7.933], [2.996, 6.695, 14.871], [7.943, 5.652, 6.351], [7.91, 9.407, 5.531], [10.401, 9.56, 9.853], [6.96, 10.434, 7.711], [1.879, 8.07, 10.846], [5.672, 6.67, 7.994], [6.789, 10.482, 6.09], [5.194, 10.15, 5.849], [2.296, 10.445, 9.744], [7.765, 3.927, 17.061], [5.534, 3.272, 6.756], [9.198, 7.903, 12.954], [0.074, 8.82, 6.054], [6.182, 8.06, 8.69], [6.534, 6.389, 6.663], [7.602, 4.289, 5.478], [2.514, 9.981, 6.148], [3.943, 3.288, 6.4], [4.722, 9.702, 10.246], [9.007, 8.393, 6.256], [5.933, 8.994, 11.072], [3.984, 0.674, 8.005], [2.973, 6.073, 6.568], [8.116, 2.613, 7.381], [3.692, 1.853, 5.646], [8.072, 3.118, 12.354], [1.769, 4.245, 9.69], [9.042, 3.619, 8.229], [3.614, 4.779, 5.746], [7.008, 1.477, 5.445], [5.711, 7.328, 11.108], [8.846, 6.849, 5.704], [1.612, 5.698, 11.855], [6.628, 4.516, 13.966], [8.65, 8.45, 7.855], [5.913, 5.393, 8.962], [3.827, 0.377, 9.586], [9.118, 1.127, 11.031], [9.268, 2.755, 11.255], [4.03, 2.234, 11.952], [5.436, 5.824, 10.49], [7.494, 6.553, 18.21], [3.834, 5.667, 10.514], [7.038, 2.917, 6.215], [7.307, 9.486, 10.224], [1.665, 5.462, 7.32], [5.572, 2.474, 12.472], [1.232, 6.227, 23.089], [10.198, 6.496, 19.456], [0.876, 6.635, 17.858], [8.873, 7.968, 21.08], [6.152, 0.973, 21.275], [7.092, 6.516, 15.745], [8.917, 2.717, 23.035], [1.897, 8.476, 18.343], [1.227, 2.727, 23.094], [6.182, 9.972, 17.89], [3.657, 7.911, 19.056], [8.718, 9.976, 15.587], [8.747, 5.71, 16.564], [1.225, 9.73, 23.096], [7.625, 4.468, 22.662], [8.674, 8.112, 18.977], [4.924, 6.269, 19.426], [9.277, 4.938, 14.832], [4.436, 9.84, 19.38], [8.322, 9.604, 17.535], [8.873, 4.466, 21.077], [8.917, 9.713, 23.041], [6.152, 4.473, 21.272], [2.375, 7.978, 22.666], [0.902, 0.975, 21.278], [3.465, 1.194, 18.891], [3.622, 7.984, 21.08], [7.056, 1.331, 18.437], [10.013, 2.505, 19.294], [8.872, 0.965, 21.082], [6.152, 7.976, 21.274], [9.74, 7.474, 17.051], [3.777, 4.472, 19.024], [0.9, 7.978, 21.28], [5.037, 2.724, 21.561], [7.623, 7.968, 22.665], [4.916, 2.741, 19.39], [7.143, 9.334, 19.515], [2.373, 0.978, 22.67], [8.922, 6.212, 23.035], [10.288, 2.722, 21.564], [4.98, 8.2, 17.556], [6.476, 2.721, 23.089], [3.668, 9.729, 23.04], [4.985, 4.513, 17.378], [2.486, 3.032, 18.605], [5.737, 6.4, 17.148], [1.836, 9.502, 16.512], [8.94, 0.812, 18.873], [0.83, 0.066, 12.13], [2.67, 6.039, 18.492], [6.104, 2.762, 17.422], [3.623, 4.476, 21.076], [3.673, 6.228, 23.03], [3.67, 2.731, 23.038], [10.29, 6.222, 21.563], [4.576, 6.704, 15.259], [9.093, 9.282, 12.096], [8.612, 8.31, 14.412], [10.286, 9.725, 21.567], [7.622, 0.968, 22.667], [4.738, 1.021, 17.36], [6.479, 6.222, 23.086], [5.04, 6.225, 21.558], [10.008, 9.688, 19.469], [0.902, 4.473, 21.278], [3.097, 10.26, 15.249], [1.928, 0.639, 17.728], [2.378, 4.475, 22.664], [5.036, 9.725, 21.565], [6.475, 9.721, 23.093], [3.623, 0.982, 21.083], [6.199, 2.204, 15.558], [1.467, 0.906, 13.962], [0.654, 2.631, 17.308], [6.502, 6.819, 13.727], [2.35, 5.253, 14.689], [10.546, 4.862, 17.332], [8.3, 2.827, 15.02], [0.591, 2.655, 14.986], [9.318, 1.353, 16.846], [5.17, 0.439, 14.613], [3.485, 1.228, 13.054], [0.588, 4.467, 13.745], [6.54, 9.806, 15.86], [9.372, 4.396, 19.232], [7.723, 10.563, 12.552], [8.295, 0.779, 14.188], [2.078, 7.478, 15.999], [10.811, 9.964, 15.393]]}, "run_times": ["melt and quench of 2 cells with the learned potential PET-MAD, 64 runs (162 atoms): 2,185 to 7,418 s each on 4 vCPUs (AMD EPYC, Intel Xeon).", "r²SCAN relaxation in VASP, 126 runs (162 atoms): 1,263 to 5,955 s each on 16 vCPUs (AMD EPYC, Intel Xeon).", "HSE06 single point in VASP, 4 runs (162 atoms): 1,555 to 2,656 s each on 16 vCPUs (AMD EPYC)."]}